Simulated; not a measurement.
{"formula": "HfO2", "space_group": "P2_1/c", "property": "point defect", "of": {"defect": "interstitial Pd"}, "method": {"name": "r²SCAN supercell at one k-point, searched from several starting structures in PBEsol, corrected for its size, and set against HSE06's band edges, with the energies of the states that are stable or nearly so from a larger supercell of 144 atoms", "program": "VASP 6.6.1, with our DFT code for the band edges and the permittivity, and pydefect 0.10.1 for the correction", "known_error": "Twenty-nine levels of Ti to Cu, nearly all in tetrahedral semiconductors, were 0.2 eV from measured ones on average, but both in gaps of over 3.5 eV were 0.8 too high; formation energies were 0.5 eV off for Schottky and Frenkel pairs, nearly all in halides, and a like calculation of neutral oxygen vacancies was 0.8 eV off; those tests had no larger supercell and no 4d or 5d guest."}, "notes": ["Charges from +4 to −2 were calculated, in a supercell of 72 atoms whose images lie 9.5 Å apart. There, at one mean-value k-point, away from Γ, VASP relaxed 33 defect structures with PBEsol, and then, with r²SCAN, the best at each charge that the defect held. A relaxation stops, often at its first step in the second functional, once it is predicted to gain under 4 meV more in the first or 8 meV in the second, and that gain is counted. One that runs out of steps may have up to 50 meV left. The size correction (after Kumagai and Oba) uses a static permittivity of 15 to 20 by axis.", "Where Pd has a partly filled d or f shell, its levels are less sure, since r²SCAN misplaces such a shell.", "The remaining notes are on the crystal's structure and ground state.", "The gap in r²SCAN is typically 20 to 30% too narrow, by our tests."], "caution": "Some of these results are doubtful; see the notes after them.", "structure": {"cell": {"a": 5.115, "b": 5.181, "c": 5.296, "beta": 99.48}, "sites": [["Hf", "4e", 0.2238, 0.0419, 0.2918], ["O", "4e", 0.0519, 0.7424, 0.5216], ["O", "4e", 0.4302, 0.1667, 0.6556]], "relaxed_in": "r²SCAN", "starting_structure": "a measured one from the Crystallography Open Database"}, "values": {"host_band_gap_eV": 5.69, "stable_charges": [3, 2, 1, 0, -2], "transition_levels": [{"charges": "+3/+2", "above_valence_band_eV": 0.36, "below_conduction_band_eV": 5.33}, {"charges": "+2/+1", "above_valence_band_eV": 2.93, "below_conduction_band_eV": 2.75}, {"charges": "+1/0", "above_valence_band_eV": 3.04, "below_conduction_band_eV": 2.65}, {"charges": "0/-2", "above_valence_band_eV": 4.83, "below_conduction_band_eV": 0.86}], "formation_energy_with_fermi_level_at_valence_band_top_eV": {"+4": -1.81, "+3": -1.98, "+2": -1.62, "+1": 1.31, "0": 4.35, "-1": 9.41, "-2": 14.01}, "formation_energy_with_fermi_level_in_mid_gap_eV": 4.07, "growth_for_these_energies": {"favours_the_defect": "most", "chemical_potentials_from_elements_at_0_K_eV": {"Pd": 0.0}, "in_equilibrium_with": ["elemental Pd"]}, "unpaired_electrons": {"+3": 1, "+2": 0, "+1": 1, "0": 0, "-2": 0}, "capture_of_a_carrier": {"charge_before": 1, "captures": "hole", "zero_phonon_line_eV": 2.93, "relaxation_energy_eV": 1.31, "mean_phonon_energy_meV": 54, "huang_rhys_factor": 24.3, "classical_barrier_to_nonradiative_capture_eV": 0.5, "emission_peak_if_radiative_eV": 1.63, "emission_width_at_300_K_eV": 0.71}}, "ground_state": {"method": "r²SCAN", "program": "our DFT code", "energy_above_hull_meV_per_atom": 0, "magnetic_order": "none"}, "notes_on_the_results": {"notes": ["Aligned by the mean electrostatic potential, HSE06's valence-band top lies 0.69 eV below r²SCAN's, and its conduction-band bottom 0.45 eV above r²SCAN's, whose gap is 4.55 eV with the supercell's settings. These values leave out spin–orbit coupling, which hardly changes the ground state's gap. Unless it is said below, a deep level stays put while those edges move, so its depth changes by that edge's shift.", "With r²SCAN, VASP also relaxed the states that are stable or nearly so in a larger supercell, of 144 atoms whose images lie 12.4 Å apart, and corrected them likewise. That changed their energies by −0.09 eV at +4, −0.07 eV at +3, 0.00 eV at +2, +0.01 eV at +1, 0.00 eV at 0, +0.04 eV at −1 and +0.07 eV at −2. The results include those changes, while the structures, the relaxation that follows a capture and any other state's energy are the first cell's. Counting from the valence-band top, the first cell alone gave (+3/+2) at 0.29 eV; (+2/+1) at 2.93 eV; (+1/0) at 3.05 eV; (0/−2) at 4.79 eV.", "The level (0/−2) takes more than one electron at once (negative U), and there the charge −1 lies 0.23 eV higher.", "At a charge of +2, it has 4 O at 2.00 Å. At a charge of +1, with one unpaired electron and 61% of the atoms' spin on one Pd, it has 5 O at 2.10 to 2.54 Å and 2 Hf at 2.53 Å. At a charge of +3, with one unpaired electron, it has 4 O at 1.97 Å. At a charge of 0, it has 4 O at 2.07 to 2.52 Å. At a charge of −2, it has 3 O at 2.14 to 2.50 Å and 1 Hf at 2.49 Å, and one O atom has moved 1.0 Å away from it.", "At a charge of +4 it or the atoms near it can rearrange, but the best such structure that was found misses being stable by 0.17 eV where it comes nearest: it has 6 O at 1.95 to 2.09 Å.", "At a charge of +1 the defect can capture a hole from the valence-band top, which frees 2.93 eV. The atoms then move, by 3.3 amu^½ Å in mass-weighted distance, and give 1.31 eV to phonons, so the emission peaks at 1.63 eV. Of that relaxation, 0.36 eV is the correction for the cell's size, mostly for the ions' polarisation beyond it. The motion and its forces are only those within the cell. By the forces that set off that motion, the phonons' mean energy is 54 meV, and so the Huang–Rhys factor is 24. That makes the band 0.62 eV wide at half its height in the cold, and 0.71 eV at 300 K. The two states' parabolas cross 0.50 eV up, which is the classical barrier to capture without light. Any error in HSE06's gap passes into these energies. Stiff modes rule the phonons' mean energy, so the Huang–Rhys factor is a lower bound. This isn't the light of a transition within Pd's own d or f shells, which wasn't calculated. The hole is taken from its band's edge, though by this method it first traps itself in this crystal, by 0.40 eV, which would lower the zero-phonon line by as much. In our tests in GaN, this method's emission peaks were 0.15 to 0.9 eV too low.", "With the Fermi level less than 0.81 eV above the valence-band top its energy is below zero, so it would form until it had pushed the Fermi level back.", "The size correction reaches 2.8 eV in the first supercell, so the energy at a charge of +4 and +3 is less sure. The level (+3/+2) lies inside r²SCAN's own valence band, and would leave the gap if it moved with that edge to HSE06's. By this method, the last hole at a charge of +3 is bound hardly more deeply, if at all, than one that traps itself in the perfect crystal, which gains 0.40 eV with its self-interaction avoided. So it may belong or pass to the host, and that charge may not be stable. The charge +1 is stable by only 0.05 eV, which is within this method's error, so it may not be stable at all. Each charge's spin was chosen at a k-point that splits degenerate levels, and in PBEsol unless another came close there, so a higher one may be the true one. Only its likeliest places were calculated, so a lower one may have been missed. Only the nearest neighbours are listed, so longer bonds may be left out. HSE06 often makes so wide a gap too narrow, by a few tenths of an eV or, in the widest, by over 2 eV, so levels may lie further from one edge or both than is given, and one just inside the true gap may be missed. The edges' error also passes into the formation energies of charged states, and of those with a shallow or localised carrier.", "The functionals r²SCAN, HSE06 and DD-RSH-CAM agree that this defect can turn positive (a donor level) or negative (an acceptor level), but not on its charges: in r²SCAN it is stable at a charge of +3, +2, +1, 0 and −2; in HSE06 at +2, +1, 0 and −2; in DD-RSH-CAM at +4, +3, +2, +1, 0 and −2. A level counts here however deep it is, and needn't dope the crystal. Of the levels that can be compared, (+1/0) differs most: r²SCAN, HSE06 and DD-RSH-CAM put it 53%, 55% and 59% of the way up their gaps, and differ by 6% of the gap. These results aren't independent: each hybrid starts from r²SCAN's structures and spins and tries no other charge, and r²SCAN takes HSE06's band edges.", "Across a series of dopants between the atoms in this crystal, r²SCAN, HSE06 and DD-RSH-CAM agree on the trend of the levels that all three give as values. Among 7 dopants, 33 pairs of those levels have the same charges and lie at least 5% of the gap apart in some functional, and all three put 33 of these pairs in the same order. That leaves out any level that one of them doesn't settle, on which they may agree less. On whether a dopant can turn positive, negative, both or neither anywhere in the gap, they agree for 6 of the 6 whose stable charges all three give."]}, "run_times": {"this_property": ["Our DFT code, r²SCAN single point (12 atoms, 72 k-points): 15 s on 4 vCPUs (Intel Xeon).", "Our DFT code, HSE06 single point with band energies (12 atoms, 40 k-points, bands at 5 k-points): 63 s on 16 vCPUs (Intel Xeon).", "Our DFT code, r²SCAN single point with band energies (12 atoms, 126 k-points, bands at 4 k-points): 15 s on 4 vCPUs (Intel Xeon).", "Our DFT code, r²SCAN DFPT Γ-point phonons, permittivity and Born charges with their ground state (12 atoms, 72 k-points, further k-points of its own for the field's response): 29 s on 16 vCPUs (Intel Xeon).", "pydefect, finite-size charge corrections, 41 runs: 1 to 4 s each on 4 vCPUs, summing to 93 s.", "Its runs, timed or not, include those on the perfect crystal, and any on an element, but not those behind its hull of competing phases."]}}